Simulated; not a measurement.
{"formula": "BaCo2As2", "space_group": "I4/mmm", "property": "relaxed structure and formation energy", "method": {"name": "r²SCAN", "program": "dft", "known_error": "On magnetic metals in our tests, it missed measured formation enthalpies by 0.08 eV per atom and volumes by 2% on average. Its competing phases and elements may have used any of our builds. Put on one zero, their energies agreed within 0.13 meV per atom in nine of ten, but about one magnetic run in fifty ended in another state."}, "notes": ["A learned potential took the relaxation's first steps, and DFT finished it. No distortion of lower symmetry was looked for, except any that an order of spins or orbitals brings, so the crystal may be unstable against one.", "The hull is built from a list of measured and predicted phases of these elements, in the same method. Most of those were relaxed by a learned potential and then loosely by DFT, which in a few left the potential's cell as it was.", "In our tests the cohesive energies of 22 transition metals missed by 0.4 eV per atom on average, and a compound carries its elements' errors in proportion.", "The states at the Fermi level are averaged over about 0.1 eV.", "The formation energy is relative to bcc Ba, ferromagnetic fcc Co (lower in r²SCAN than its usual form) and black As (not its usual form).", "Our list of phases has no other structure of this formula, so none was compared.", "r²SCAN puts the magnetic metals Cr, Fe and Co too low in energy beside many of their compounds, so one that has been made can seem unstable, most of all where that element is among its competing phases. In our tests, the formation energies of CoSb, Co₂P, Zr₂Co, HfCo₂, FeGe, FeSi and Cr₃Si lay about 0.1 to 0.2 eV per atom above measured ones, but those of Pt's alloys with Cr or Fe (CrPt₃, FePt, FePt₃ and Fe₃Pt) lay about as far below.", "r²SCAN can give a metal moments that are too large, or that the real one lacks, and can choose the wrong order."], "caution": "Some of these results are doubtful; see the notes after them.", "structure": {"cell": {"a": 3.955, "c": 12.639}, "sites": [["Ba", "2a", 0, 0, 0], ["Co", "4d", 0, 0.5, 0.25], ["As", "4e", 0, 0, 0.3467]], "relaxed_in": "r²SCAN", "before_relaxation": {"source": "a calculated one from the Materials Project", "space_group": "I4/mmm", "cell": {"a": 4.002, "c": 12.391}, "sites": [["Ba", "2a", 0, 0, 0], ["Co", "4d", 0, 0.5, 0.25], ["As", "4e", 0, 0, 0.3429]]}}, "values": {"formation_energy_eV_per_atom": -0.632, "energy_above_hull_meV_per_atom": 0, "cohesive_energy_eV_per_atom": 4.08, "band_gap_eV": 0.0, "states_at_fermi_level_per_eV_per_atom": 0.59, "unenhanced_sommerfeld_coefficient_mJ_per_K2_per_mol_of_atoms": 1.39, "density_g_per_cm3": 6.81, "volume_Å3_per_atom": 19.77, "magnetic_order": "antiferromagnetic", "kind_of_order_is_decided_in_this_method": true, "net_moment_μB_per_formula_unit": 0.0, "dimensions_of_bonding": 3, "is_polar": false, "nearest_neighbours_Å": {"Co–As": 2.32, "Ba–As": 3.4}, "neighbours": {"Ba": "8 As at 3.40 Å [BaAs₈ cube]", "Co": "4 As at 2.32 Å and 4 Co at 2.80 Å [CoAs₄ tetrahedron, angles 106 to 117°]", "As": "4 Co at 2.32 Å and 4 Ba at 3.40 Å"}, "shortest_distances_of_other_pairs_Å": {"Ba–Co": 3.73, "Ba–Ba": 3.95}, "lowest_mixture_of_other_formulas": [{"formula": "Ba3As4", "space_group": "Fdd2", "share_of_atoms": 0.467, "formation_energy_eV_per_atom": -1.203, "structure_is_by_analogy": true}, {"formula": "Co", "share_of_atoms": 0.333}, {"formula": "CoAs2", "space_group": "P2_1/c", "share_of_atoms": 0.2, "formation_energy_eV_per_atom": -0.277, "structure_is_from": "the Materials Project"}], "energy_above_that_mixture_meV_per_atom": -16}, "measured": ["Measurements find no magnetic order, down to 1.8 K, from the magnetic susceptibility, on single crystals (Anand et al., arXiv:1406.7249, 2014).", "The measured Debye temperature is 312 K, from the low-temperature heat capacity, on a single crystal (Anand et al., arXiv:1406.7249, 2014).", "The measured heat capacity is about 26 J/(K·mol of atoms), at 300 K, by relaxation calorimetry (Anand et al., arXiv:1406.7249, 2014).", "The measured resistivity is 70 μΩ cm, in the basal plane, at room temperature, by electrical transport measurements, on a single crystal (Sefat et al., Physical Review B, 2009).", "The measured Sommerfeld coefficient is 44.39 mJ/K² per mole of formula units, below 10 K, by relaxation calorimetry, on a single crystal (Anand et al., arXiv:1406.7249, 2014).", "Measured: Sommerfeld coefficient 8.88 mJ/(K² mol of atoms) (below 10 K, by relaxation calorimetry, on a single crystal)."], "notes_on_the_results": {"notes": ["Through its 8 As, Ba shares faces with 4 Ba, edges with 4 Ba and 8 Co, and corners with 16 Co. Through its 4 As, Co shares edges with 4 Ba and 4 Co, and corners with 8 Ba and 4 Co (Co–As–Co 117°).", "The relaxed crystal is itself among the listed phases, one from the Materials Project, and the Materials Project or the COD lists a sample in its space group.", "In its magnetic order, a distortion strains the crystal by up to 1.5%, which is averaged out in the structure that is given."]}, "run_times": {"relaxation_and_ground_state": ["r²SCAN single point, 9 runs: from 8 s (5 atoms, 512 k-points, light settings) to 23 s (5 atoms, 972 k-points, spin-polarised) on 4 vCPUs (AMD EPYC), summing to 2.5 min.", "r²SCAN single point, 8 runs (spin-polarised): from 9 s (10 atoms, 504 k-points) to 76 s (10 atoms, 512 k-points) on 16 vCPUs (AMD EPYC), summing to 3.1 min.", "r²SCAN relaxation (5 atoms, 400 k-points, spin-polarised, 5 steps): 20 s on 4 vCPUs (AMD EPYC).", "r²SCAN relaxation, 3 runs (spin-polarised, 5 steps): from 11 s (10 atoms, 200 k-points) to 27 s (20 atoms, 100 k-points) on 16 vCPUs (AMD EPYC), summing to 53 s.", "r²SCAN single point (5 atoms, 512 k-points, spin-polarised, light settings): 44 s on 4 vCPUs (AMD EPYC).", "r²SCAN single point with band energies (10 atoms, 512 k-points, bands at 208 k-points, spin-polarised): 67 s on 16 vCPUs (AMD EPYC).", "Together these used 96 vCPU-minutes."]}}